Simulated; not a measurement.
{"formula": "SrCaCu2Ge2", "space_group": "P-3m1", "property": "optical response and colour of a metal", "method": {"name": "r²SCAN", "program": "dft", "known_error": "In our tests on 21 metals, its reflectance near 633 nm missed the measured one by 4 percentage points in the median, but by 19 to 28 in copper, TiN and AuAl₂, and in an earlier test by 38 in VN."}, "notes": ["The spectrum is that of independent particles, without local fields or spin–orbit coupling. The free electrons' damping isn't calculated, but taken as 0.1 eV. The transitions between bands are smeared by 0.1 eV, and their lifetimes, which would smooth peaks and dips, are left out.", "r²SCAN puts the filled d bands of Cu too high, so any transitions from them begin too low, in a true metal by some tenths of an eV. These are the figures of the magnetic order that is given, and can change much with that order. The plasma energy and colour can be far off if the moments are false.", "The lowest plasmon is taken as the first energy at which ε₁ rises through zero with an ε₂ under 2, or under 5 if that zero is sharp. The strongest peak of energy loss can lie far higher."], "caution": "The crystal's structure or ground state is in some doubt; see the notes after the results.", "structure": {"cell": {"a": 4.152, "c": 8.82}, "sites": [["Sr", "1a", 0, 0, 0], ["Ca", "1b", 0, 0, 0.5], ["Cu", "2d", "1/3", "2/3", 0.265], ["Ge", "2d", "1/3", "2/3", 0.739]], "relaxed_in": "r²SCAN", "starting_structure": "a calculated one from the Alexandria database"}, "values": {"unscreened_plasma_energy_of_free_electrons_eV": 4.66, "least_unscreened_plasma_energy_over_polarisations_eV": 1.62, "polarisation_of_plasmon_and_onset": "across c", "lowest_plasmon_eV": 3.23, "interband_onset_eV": null, "width_of_clear_window_above_plasmon_eV": 0.0, "reflectance_percent": {"450 nm": 54, "550 nm": 65, "633 nm": 57, "650 nm": 55}, "permittivity_at_633_nm": {"ε1": -4.6, "ε2": 16}, "dip_in_reflectance": {"wavelength_nm": 670, "reflectance_percent": 53}, "interband_ε2": {"0.5 eV": 11, "0.75 eV": 3.8, "1 eV": 15, "1.25 eV": 22, "1.5 eV": 18, "2 eV": 15, "3 eV": 3.6, "5 eV": 5.4}, "plasmonic_quality_−ε1/ε2_at_633_nm": 0.28, "colour_CIELAB": {"L*": 84, "a*": -7, "b*": 7, "C*": 10}, "sunlight_absorbed_by_an_opaque_piece_percent": 42, "daylight_through_a_10_nm_film_percent": 32, "width_of_hyperbolic_range_eV": 0.12, "absorption_of_a_small_sphere_in_water_um2_per_um3": {"400 to 700 nm": 37, "700 to 1350 nm": 5.1}, "mean_interband_ε2_from_800_to_2500_nm": 13}, "ground_state": {"method": "r²SCAN", "program": "dft", "energy_above_hull_meV_per_atom": 27, "magnetic_order": "ferromagnetic", "kind_of_order_is_decided_in_this_method": false}, "notes_on_the_results": {"notes": ["A reflectance is a flat surface's at normal incidence, and the colour is that of its mirror reflection in daylight. They and ε are means over polarisations. The film is free-standing, and the sunlight is AM1.5G. The sphere is far smaller than the wavelength, and a value for a range is a mean over photon energy. The dip is the lowest clear local minimum from 390 to 750 nm, and its place is only rough.", "The crystal is so anisotropic that the film is calculated from the whole tensor of ε, and not from its mean. The film's value is the daylight that passes through flat grains which are much wider than the wavelength, averaged over all their orientations, for unpolarised light that falls face on. A single crystal 10 nm thick would pass 30 to 37%, depending on its orientation. A film whose grains are far smaller than its thickness would pass 33%, by Bruggeman's effective medium. We haven't tested either model of the grains against a measured film, and grains of a size between them can give a value outside both.", "The free electrons' plasma energy is 4.66 eV (5.6 across c and 1.6 along c). The plasmon is given for light polarised across c, where the crystal conducts best. With the transitions between bands, the lowest plasmon lies at 3.23 eV, where that polarisation's ε₁ rises through zero and ε₂, with the free electrons' part, is 1.6. By axis, the lowest plasmons are: 3.23 eV across c and none under 8 eV (a zero at 0.65 eV is too damped) along c.", "Up to 8 eV, the mean ε₂ of the transitions between bands has local peaks of 22 at 1.3 eV, 9.0 at 3.9 eV and 6.0 at 5.4 eV. For light polarised across c, the ε₂ of the transitions between bands is already over 1 at 0.3 eV, the lowest energy that is looked at, so no onset is given. It is over 1 at the plasmon, so no clear window, in which it would stay under 1, opens there.", "At 633 nm, by axis, ε is −12 + 19i across c and 9.4 + 11i along c. Depending on the polarisation, it reflects 67% across c and 38% along c, a contrast of 29 points.", "Between 0.5 and 5 eV, a small sphere of it in water absorbs with its most prominent peak at 3.02 eV, where its cross-section for each volume is 91 μm² per μm³ and ε is −2.6 + 2.3i for the polarisation that absorbs most. The sphere's plasmon needs ε₁ near −3.5 and a small ε₂.", "From 0.74 eV to 0.86 eV the crystal is hyperbolic: ε₁ is negative for one polarisation and positive for another, and in both larger in size than ε₂. The loss matters least at 0.80 eV, where ε is −24 + 12i across c and 5.6 + 2.8i along c. Its lower end is set by the positive ε₁, and just beyond it ε is 3.3 + 3.6i along c. Its upper end is set by the negative ε₁, and just beyond it ε is −13 + 15i across c.", "The remaining notes are on the crystal's structure and ground state.", "The magnetic order is undecided, since the lowest states are too close to rank with confidence. DFT often gives a metal weak moments that the real one lacks, so this one's may not be real."]}, "run_times": {"this_property": ["r²SCAN single point with independent-particle optics (6 atoms, 882 k-points, 92 bands, k·p interpolation between the k-points, spin-polarised): 1.8 min on 4 vCPUs (AMD EPYC)."]}}